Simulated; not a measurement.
{"formula": "K2Ti6O13", "space_group": "C2/m", "property": "relaxed structure and ground state", "method": {"name": "PBE+D3", "program": "dft", "in_general": "The crystal is relaxed with density functional theory in a plane-wave PAW code, using PBE+D3, with spin. That is PBE, a GGA functional, with the D3(BJ) correction for dispersion forces. DFT starts from a learned potential's guess (PET-MAD or PET-OMat) where that lies near the starting structure, and from the starting structure too where the guess goes far. A few collinear magnetic orders are tried wherever a moment survives, and the relaxation keeps the starting symmetry unless such an order lowers it. All this is at 0 K, for perfectly ordered crystals, without zero-point energy, spin–orbit coupling or a Hubbard U."}, "values": {"volume_Å3_per_atom": 12.73, "density_g_per_cm3": 3.56, "formation_energy_eV_per_atom": -2.959, "band_gap_eV": 2.9, "least_direct_gap_eV": 2.98, "magnetic_order": "none"}, "structure": {"cell": {"a": 15.612, "b": 3.795, "c": 9.158, "beta": 99.87}, "sites": [["K", "4i", 0.455, 0, 0.2484], ["Ti", "4i", 0.1147, 0, 0.0967], ["Ti", "4i", 0.1706, 0, 0.438], ["Ti", "4i", 0.2316, 0, 0.7759], ["O", "2a", 0, 0, 0], ["O", "4i", 0.0771, 0, 0.2912], ["O", "4i", 0.1333, 0, 0.6156], ["O", "4i", 0.1668, 0, 0.9158], ["O", "4i", 0.2398, 0, 0.2411], ["O", "4i", 0.2971, 0, 0.5713], ["O", "4i", 0.3582, 0, 0.8871]], "relaxed_in": "PBE+D3", "starting_structure": "a measured one from the Crystallography Open Database", "before_relaxation": {"space_group": "C2/m", "cell": {"a": 15.582, "b": 3.82, "c": 9.112, "beta": 99.76}, "sites": [["K", "4i", 0.454, 0, 0.2474], ["Ti", "4i", 0.1142, 0, 0.098], ["Ti", "4i", 0.1716, 0, 0.4386], ["Ti", "4i", 0.2325, 0, 0.7762], ["O", "2a", 0, 0, 0], ["O", "4i", 0.0764, 0, 0.291], ["O", "4i", 0.133, 0, 0.616], ["O", "4i", 0.1677, 0, 0.917], ["O", "4i", 0.237, 0, 0.237], ["O", "4i", 0.2964, 0, 0.572], ["O", "4i", 0.3591, 0, 0.891]]}}, "measured": ["Measured at an unlisted temperature: a = 15.582 Å, b = 3.820 Å, c = 9.112 Å and β = 99.76° (Cid-Dresdner and Buerger, Zeitschrift für Kristallographie 117, 411, 1962; COD 9008090). The relaxed volume is the same. In the measured cell, the relaxed fractional coordinates put every atom within 0.06 Å of its measured place."], "notes_on_the_results": {"notes": ["Relaxed K₂Ti₆O₁₃: space group C2/m, 21 atoms in the primitive cell, 12.73 Å³ per atom, 3.56 g/cm³", "Neighbours: K has 8 O at 2.67 to 3.13 Å [3 more O at 3.35 to 3.39 Å]. Ti1, Ti2 and Ti3 have 6 O at 1.76 to 2.28 Å [TiO₆ octahedron, uneven bonds, angles 78 to 109°]. O1 has 2 Ti at 1.86 Å (180° apart) and 4 K at 3.13 Å. O2 and O3 have 2 Ti at 1.81 to 1.97 Å (110° apart) and 2 K at 2.67 to 2.76 Å. O4 has 2 Ti at 1.76 and 1.97 Å (170° apart) and 2 K at 2.91 Å. O5 and O6 have 4 Ti at 1.96 to 2.28 Å. O7 has 3 Ti (2 at 1.94 and 1 at 2.06 Å). The shortest Ti–Ti distance is 3.08 Å, K–Ti 3.45 Å and K–K 3.79 Å.", "Formation energy: −2.959 eV per atom, from bcc K (space group Im-3m), ω-Ti (space group P6/mmm; PBE+D3 puts this form 15 meV per atom lower than hcp Ti) and O₂ molecules.", "Magnetism: no moments survive from a start with parallel spins.", "Band gap (PBE+D3): 2.90 eV, indirect, from the zone-boundary point k = (0.5, 0.5, −0.5) to Γ. The least direct gap is 2.98 eV, at the zone-boundary point k = (0.5, 0.5, 0). Here k is in the reciprocal axes of the conventional cell."]}, "run_times": {"this_calculation": ["PBE+D3 single point, 2 runs (21 atoms): 26 s (36 k-points, spin-polarised) and 32 s (150 k-points) on 4 vCPUs (Intel Xeon).", "PBE+D3 relaxation (21 atoms, 36 k-points, 5 steps): 23 s on 4 vCPUs (Intel Xeon).", "PBE+D3 single point with band energies (21 atoms, 36 k-points, bands at 89 k-points): 6 s on 16 vCPUs (AMD EPYC).", "PBE+D3 single point with band energies (21 atoms, 36 k-points, bands at 46 k-points): 17 s on 4 vCPUs (Intel Xeon).", "s-dftd3, D3 dispersion energies at several volumes (21 atoms): 1 s on 4 vCPUs (AMD EPYC).", "Together these used 8.2 vCPU-minutes."]}}